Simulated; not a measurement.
{"series": "abstraction by a radical, as the face changes (reaction: H(g) + CH₃* → CH₂* + H₂(g); crystal: 4H-SiC; cover of the other sites: H; other atom's group: H)", "what_changes": "the face", "about": "These values are gathered from the members' own records, and the series may have further members that aren't given here. A pair of members is compared in the methods that have both. The methods disagree on it if two put it in opposite orders, each by more than any stated margin, and it's otherwise too close to tell if one is within that margin. Signs are counted likewise. A percentage is null where the mean size is within the margin. Agreement between methods doesn't show that they're right.", "quantities": [{"quantity": "the barrier from the lowest earlier minimum on the surface to the saddle, in eV", "methods_and_checks": [{"for": ["(000-1) with bilayer steps, at a surface Si atom at a step's edge", "(000-1), at a surface C atom", "(0001) with bilayer steps, at a surface C atom at a step's edge", "(0001), at a surface Si atom"], "about": "Plane-wave PAW DFT on slabs in the DFT code, with no zero-point terms. A learned potential proposed the structures, r²SCAN+rVV10 converged them, and any other method is a single point on those. This sort of step missed our check against measurements. Against 3 measured activation energies for an H atom to take hydrogen from silicon or diamond, with zero-point terms added and the lowest of our mechanisms for each, r²SCAN+rVV10 was off by 0.15 eV on average (131% of their mean size), and too low in each. Most of that error is diamond's, as silicon has almost no barrier. RPBE has no dispersion term, so can put a state that dispersion binds, as it does a large adsorbed molecule, far too high. The methods' agreement is therefore also counted without it. A value “on a cluster” is a hybrid's on the slab, corrected to the named method on a cluster that is cut from it, and so isn't independent of that hybrid's."}, {"for": ["(11-20), at a surface Si atom"], "about": "Plane-wave PAW DFT on slabs in the DFT code, with no zero-point terms. A learned potential proposed the structures, r²SCAN+rVV10 converged them, and any other method is a single point on those. This sort of step missed our check against measurements. Against 3 measured activation energies for an H atom to take hydrogen from silicon or diamond, with zero-point terms added and the lowest of our mechanisms for each, r²SCAN+rVV10 was off by 0.15 eV on average (131% of their mean size), and too low in each. Most of that error is diamond's, as silicon has almost no barrier. RPBE has no dispersion term, so can put a state that dispersion binds, as it does a large adsorbed molecule, far too high. The methods' agreement is therefore also counted without it."}], "members": [{"member": "(000-1) with bilayer steps, at a surface Si atom at a step's edge", "note": "Its own record lists a doubt.", "r²SCAN+rVV10": 0.17, "HSE06-D3(BJ)": 0.28, "rev-vdW-DF2": 0.11, "RPBE": 0.13, "ωB97M-V": 0.35}, {"member": "(000-1), at a surface C atom", "r²SCAN+rVV10": 0.11, "CCSD(T) on a cluster": 0.36, "HSE06-D3(BJ)": 0.21, "rev-vdW-DF2": 0.03, "RPBE": 0.07, "ωB97M-V": 0.31}, {"member": "(0001) with bilayer steps, at a surface C atom at a step's edge", "r²SCAN+rVV10": 0.18, "CCSD(T) on a cluster": 0.42, "HSE06-D3(BJ)": 0.29, "rev-vdW-DF2": 0.11, "RPBE": 0.16}, {"member": "(0001), at a surface Si atom", "note": "Its radical was aimed by rule.", "r²SCAN+rVV10": 0.33, "CCSD(T) on a cluster": 0.53, "HSE06-D3(BJ)": 0.43, "rev-vdW-DF2": 0.25, "RPBE": 0.28, "ωB97M-V": 0.5}, {"member": "(11-20), at a surface Si atom", "note": "No path was found."}]}, {"quantity": "the largest rise on the whole way from the reactants to the products, any desorption included, in eV", "methods_and_checks": [{"for": ["(000-1) with bilayer steps, at a surface Si atom at a step's edge", "(000-1), at a surface C atom", "(0001) with bilayer steps, at a surface C atom at a step's edge", "(0001), at a surface Si atom"], "about": "Plane-wave PAW DFT on slabs in the DFT code, with no zero-point terms. A learned potential proposed the structures, r²SCAN+rVV10 converged them, and any other method is a single point on those. This sort of step missed our check against measurements. Against 3 measured activation energies for an H atom to take hydrogen from silicon or diamond, with zero-point terms added and the lowest of our mechanisms for each, r²SCAN+rVV10 was off by 0.15 eV on average (131% of their mean size), and too low in each. Most of that error is diamond's, as silicon has almost no barrier. RPBE has no dispersion term, so can put a state that dispersion binds, as it does a large adsorbed molecule, far too high. The methods' agreement is therefore also counted without it. A value “on a cluster” is a hybrid's on the slab, corrected to the named method on a cluster that is cut from it, and so isn't independent of that hybrid's."}, {"for": ["(11-20), at a surface Si atom"], "about": "Plane-wave PAW DFT on slabs in the DFT code, with no zero-point terms. A learned potential proposed the structures, r²SCAN+rVV10 converged them, and any other method is a single point on those. This sort of step missed our check against measurements. Against 3 measured activation energies for an H atom to take hydrogen from silicon or diamond, with zero-point terms added and the lowest of our mechanisms for each, r²SCAN+rVV10 was off by 0.15 eV on average (131% of their mean size), and too low in each. Most of that error is diamond's, as silicon has almost no barrier. RPBE has no dispersion term, so can put a state that dispersion binds, as it does a large adsorbed molecule, far too high. The methods' agreement is therefore also counted without it."}], "members": [{"member": "(000-1) with bilayer steps, at a surface Si atom at a step's edge", "note": "Its own record lists a doubt.", "r²SCAN+rVV10": 0.17, "CCSD(T) on a cluster": 0.39, "HSE06-D3(BJ)": 0.28, "rev-vdW-DF2": 0.11, "RPBE": 0.21, "ωB97M-V": 0.39}, {"member": "(000-1), at a surface C atom", "r²SCAN+rVV10": 0.11, "HSE06-D3(BJ)": 0.21, "rev-vdW-DF2": 0.06, "RPBE": 0.15, "ωB97M-V": 0.34}, {"member": "(0001) with bilayer steps, at a surface C atom at a step's edge", "r²SCAN+rVV10": 0.18, "CCSD(T) on a cluster": 0.45, "HSE06-D3(BJ)": 0.29, "rev-vdW-DF2": 0.11, "RPBE": 0.24, "ωB97M-V": 0.43}, {"member": "(0001), at a surface Si atom", "note": "Its radical was aimed by rule.", "r²SCAN+rVV10": 0.33, "CCSD(T) on a cluster": 0.55, "HSE06-D3(BJ)": 0.43, "rev-vdW-DF2": 0.25, "ωB97M-V": 0.54}, {"member": "(11-20), at a surface Si atom", "note": "No path was found."}]}, {"quantity": "the saddle's energy from the gas, in eV", "methods_and_checks": [{"for": ["(000-1) with bilayer steps, at a surface Si atom at a step's edge", "(000-1), at a surface C atom", "(0001) with bilayer steps, at a surface C atom at a step's edge", "(0001), at a surface Si atom"], "about": "Plane-wave PAW DFT on slabs in the DFT code, with no zero-point terms. A learned potential proposed the structures, r²SCAN+rVV10 converged them, and any other method is a single point on those. This sort of step missed our check against measurements. Against 3 measured activation energies for an H atom to take hydrogen from silicon or diamond, with zero-point terms added and the lowest of our mechanisms for each, r²SCAN+rVV10 was off by 0.15 eV on average (131% of their mean size), and too low in each. Most of that error is diamond's, as silicon has almost no barrier. RPBE has no dispersion term, so can put a state that dispersion binds, as it does a large adsorbed molecule, far too high. The methods' agreement is therefore also counted without it. A value “on a cluster” is a hybrid's on the slab, corrected to the named method on a cluster that is cut from it, and so isn't independent of that hybrid's."}, {"for": ["(11-20), at a surface Si atom"], "about": "Plane-wave PAW DFT on slabs in the DFT code, with no zero-point terms. A learned potential proposed the structures, r²SCAN+rVV10 converged them, and any other method is a single point on those. This sort of step missed our check against measurements. Against 3 measured activation energies for an H atom to take hydrogen from silicon or diamond, with zero-point terms added and the lowest of our mechanisms for each, r²SCAN+rVV10 was off by 0.15 eV on average (131% of their mean size), and too low in each. Most of that error is diamond's, as silicon has almost no barrier. RPBE has no dispersion term, so can put a state that dispersion binds, as it does a large adsorbed molecule, far too high. The methods' agreement is therefore also counted without it."}], "members": [{"member": "(000-1) with bilayer steps, at a surface Si atom at a step's edge", "note": "Its own record lists a doubt.", "r²SCAN+rVV10": 0.09, "CCSD(T) on a cluster": 0.39, "HSE06-D3(BJ)": 0.25, "rev-vdW-DF2": 0.02, "RPBE": 0.21, "ωB97M-V": 0.39}, {"member": "(000-1), at a surface C atom", "r²SCAN+rVV10": 0.02, "HSE06-D3(BJ)": 0.17, "rev-vdW-DF2": -0.07, "RPBE": 0.15, "ωB97M-V": 0.34}, {"member": "(0001) with bilayer steps, at a surface C atom at a step's edge", "r²SCAN+rVV10": 0.12, "CCSD(T) on a cluster": 0.45, "HSE06-D3(BJ)": 0.28, "rev-vdW-DF2": 0.04, "RPBE": 0.24, "ωB97M-V": 0.43}, {"member": "(0001), at a surface Si atom", "note": "Its radical was aimed by rule.", "r²SCAN+rVV10": 0.25, "CCSD(T) on a cluster": 0.55, "HSE06-D3(BJ)": 0.4, "rev-vdW-DF2": 0.17, "ωB97M-V": 0.54}, {"member": "(11-20), at a surface Si atom", "note": "No path was found."}]}, {"quantity": "the adsorption energy, in eV", "methods_and_checks": [{"for": ["(000-1) with bilayer steps, at a surface Si atom at a step's edge", "(000-1), at a surface C atom", "(0001) with bilayer steps, at a surface C atom at a step's edge", "(0001), at a surface Si atom"], "about": "Plane-wave PAW DFT on slabs in the DFT code, with no zero-point terms. A learned potential proposed the structures, r²SCAN+rVV10 converged them, and any other method is a single point on those. This sort of step missed our check against measurements. Against 3 measured activation energies for an H atom to take hydrogen from silicon or diamond, with zero-point terms added and the lowest of our mechanisms for each, r²SCAN+rVV10 was off by 0.15 eV on average (131% of their mean size), and too low in each. Most of that error is diamond's, as silicon has almost no barrier. RPBE has no dispersion term, so can put a state that dispersion binds, as it does a large adsorbed molecule, far too high. The methods' agreement is therefore also counted without it. A value “on a cluster” is a hybrid's on the slab, corrected to the named method on a cluster that is cut from it, and so isn't independent of that hybrid's."}, {"for": ["(11-20), at a surface Si atom"], "about": "Plane-wave PAW DFT on slabs in the DFT code, with no zero-point terms. A learned potential proposed the structures, r²SCAN+rVV10 converged them, and any other method is a single point on those. This sort of step missed our check against measurements. Against 3 measured activation energies for an H atom to take hydrogen from silicon or diamond, with zero-point terms added and the lowest of our mechanisms for each, r²SCAN+rVV10 was off by 0.15 eV on average (131% of their mean size), and too low in each. Most of that error is diamond's, as silicon has almost no barrier. RPBE has no dispersion term, so can put a state that dispersion binds, as it does a large adsorbed molecule, far too high. The methods' agreement is therefore also counted without it."}], "members": [{"member": "(000-1) with bilayer steps, at a surface Si atom at a step's edge", "note": "Its own record lists a doubt.", "r²SCAN+rVV10": -0.08, "CCSD(T) on a cluster": 0.02, "HSE06-D3(BJ)": -0.03, "rev-vdW-DF2": -0.08, "RPBE": 0.09, "ωB97M-V": 0.04}, {"member": "(000-1), at a surface C atom", "r²SCAN+rVV10": -0.09, "CCSD(T) on a cluster": 0.01, "HSE06-D3(BJ)": -0.04, "rev-vdW-DF2": -0.1, "RPBE": 0.08, "ωB97M-V": 0.04}, {"member": "(0001) with bilayer steps, at a surface C atom at a step's edge", "r²SCAN+rVV10": -0.07, "CCSD(T) on a cluster": 0.04, "HSE06-D3(BJ)": -0.01, "rev-vdW-DF2": -0.07, "RPBE": 0.08, "ωB97M-V": 0.06}, {"member": "(0001), at a surface Si atom", "note": "Its radical was aimed by rule.", "r²SCAN+rVV10": -0.08, "CCSD(T) on a cluster": 0.02, "HSE06-D3(BJ)": -0.03, "rev-vdW-DF2": -0.08, "RPBE": 0.08, "ωB97M-V": 0.04}, {"member": "(11-20), at a surface Si atom", "note": "Its own record lists a doubt.", "r²SCAN+rVV10": -0.03, "HSE06-D3(BJ)": -0.01, "rev-vdW-DF2": -0.03, "RPBE": 0.02, "ωB97M-V": 0.01}], "agreement": {"margin": 0.03, "all methods but CCSD(T) on a cluster and RPBE": {"on_each_member's_sign": {"agree": 0, "disagree": 4, "too_close_to_tell": 1}, "on_each_pair's_order": {"agree": 0, "disagree": 1, "too_close_to_tell": 9}}, "all methods": {"on_each_member's_sign": {"agree": 0, "disagree": 4, "too_close_to_tell": 1}, "on_each_pair's_order": {"agree": 0, "disagree": 4, "too_close_to_tell": 6}}, "HSE06-D3(BJ) against r²SCAN+rVV10": {"on_each_member's_sign": {"agree": 1, "disagree": 0, "too_close_to_tell": 4}, "on_each_pair's_order": {"agree": 0, "disagree": 0, "too_close_to_tell": 10}, "mean_difference": 0.046, "mean_absolute_difference_as_percent_of_the_mean_size": 65.7, "mean_absolute_difference_in_changes_between_members_as_percent_of_their_mean_size": null}, "rev-vdW-DF2 against r²SCAN+rVV10": {"on_each_member's_sign": {"agree": 4, "disagree": 0, "too_close_to_tell": 1}, "on_each_pair's_order": {"agree": 4, "disagree": 0, "too_close_to_tell": 6}, "mean_difference": -0.002, "mean_absolute_difference_as_percent_of_the_mean_size": 2.9, "mean_absolute_difference_in_changes_between_members_as_percent_of_their_mean_size": null}, "ωB97M-V against r²SCAN+rVV10": {"on_each_member's_sign": {"agree": 0, "disagree": 4, "too_close_to_tell": 1}, "on_each_pair's_order": {"agree": 0, "disagree": 1, "too_close_to_tell": 9}, "mean_difference": 0.108, "mean_absolute_difference_as_percent_of_the_mean_size": 154.3, "mean_absolute_difference_in_changes_between_members_as_percent_of_their_mean_size": null}, "RPBE against r²SCAN+rVV10": {"on_each_member's_sign": {"agree": 0, "disagree": 4, "too_close_to_tell": 1}, "on_each_pair's_order": {"agree": 0, "disagree": 4, "too_close_to_tell": 6}, "mean_difference": 0.14, "mean_absolute_difference_as_percent_of_the_mean_size": 200.0, "mean_absolute_difference_in_changes_between_members_as_percent_of_their_mean_size": null}, "CCSD(T) on a cluster against r²SCAN+rVV10": {"on_each_member's_sign": {"agree": 0, "disagree": 1, "too_close_to_tell": 3}, "on_each_pair's_order": {"agree": 0, "disagree": 0, "too_close_to_tell": 6}, "mean_difference": 0.103, "mean_absolute_difference_as_percent_of_the_mean_size": 128.1, "mean_absolute_difference_in_changes_between_members_as_percent_of_their_mean_size": null}}}, {"quantity": "the reaction energy, in eV", "methods_and_checks": [{"for": ["(000-1) with bilayer steps, at a surface Si atom at a step's edge", "(000-1), at a surface C atom", "(0001) with bilayer steps, at a surface C atom at a step's edge", "(0001), at a surface Si atom"], "about": "Plane-wave PAW DFT on slabs in the DFT code, with no zero-point terms. A learned potential proposed the structures, r²SCAN+rVV10 converged them, and any other method is a single point on those. This sort of step missed our check against measurements. Against 3 measured activation energies for an H atom to take hydrogen from silicon or diamond, with zero-point terms added and the lowest of our mechanisms for each, r²SCAN+rVV10 was off by 0.15 eV on average (131% of their mean size), and too low in each. Most of that error is diamond's, as silicon has almost no barrier. RPBE has no dispersion term, so can put a state that dispersion binds, as it does a large adsorbed molecule, far too high. The methods' agreement is therefore also counted without it. A value “on a cluster” is a hybrid's on the slab, corrected to the named method on a cluster that is cut from it, and so isn't independent of that hybrid's."}, {"for": ["(11-20), at a surface Si atom"], "about": "Plane-wave PAW DFT on slabs in the DFT code, with no zero-point terms. A learned potential proposed the structures, r²SCAN+rVV10 converged them, and any other method is a single point on those. This sort of step missed our check against measurements. Against 3 measured activation energies for an H atom to take hydrogen from silicon or diamond, with zero-point terms added and the lowest of our mechanisms for each, r²SCAN+rVV10 was off by 0.15 eV on average (131% of their mean size), and too low in each. Most of that error is diamond's, as silicon has almost no barrier. RPBE has no dispersion term, so can put a state that dispersion binds, as it does a large adsorbed molecule, far too high. The methods' agreement is therefore also counted without it."}], "members": [{"member": "(000-1) with bilayer steps, at a surface Si atom at a step's edge", "note": "Its own record lists a doubt.", "r²SCAN+rVV10": -0.31, "CCSD(T) on a cluster": -0.19, "HSE06-D3(BJ)": -0.11, "rev-vdW-DF2": -0.32, "RPBE": -0.3, "ωB97M-V": -0.13}, {"member": "(000-1), at a surface C atom", "r²SCAN+rVV10": -0.45, "CCSD(T) on a cluster": -0.28, "HSE06-D3(BJ)": -0.24, "rev-vdW-DF2": -0.48, "RPBE": -0.47, "ωB97M-V": -0.25}, {"member": "(0001) with bilayer steps, at a surface C atom at a step's edge", "r²SCAN+rVV10": -0.54, "CCSD(T) on a cluster": -0.38, "HSE06-D3(BJ)": -0.32, "rev-vdW-DF2": -0.57, "RPBE": -0.53, "ωB97M-V": -0.35}, {"member": "(0001), at a surface Si atom", "note": "Its radical was aimed by rule.", "r²SCAN+rVV10": -0.22, "CCSD(T) on a cluster": -0.1, "HSE06-D3(BJ)": -0.02, "rev-vdW-DF2": -0.23, "RPBE": -0.23, "ωB97M-V": -0.05}, {"member": "(11-20), at a surface Si atom", "note": "Its own record lists a doubt.", "r²SCAN+rVV10": -0.28, "HSE06-D3(BJ)": -0.07, "rev-vdW-DF2": -0.29, "RPBE": -0.28, "ωB97M-V": -0.1}], "agreement": {"margin": 0.03, "all methods but CCSD(T) on a cluster and RPBE": {"on_each_member's_sign": {"agree": 4, "disagree": 0, "too_close_to_tell": 1}, "on_each_pair's_order": {"agree": 9, "disagree": 0, "too_close_to_tell": 1}}, "all methods": {"on_each_member's_sign": {"agree": 4, "disagree": 0, "too_close_to_tell": 1}, "on_each_pair's_order": {"agree": 9, "disagree": 0, "too_close_to_tell": 1}}, "HSE06-D3(BJ) against r²SCAN+rVV10": {"on_each_member's_sign": {"agree": 4, "disagree": 0, "too_close_to_tell": 1}, "on_each_pair's_order": {"agree": 9, "disagree": 0, "too_close_to_tell": 1}, "mean_difference": 0.208, "mean_absolute_difference_as_percent_of_the_mean_size": 57.8, "mean_absolute_difference_in_changes_between_members_as_percent_of_their_mean_size": 6.2}, "rev-vdW-DF2 against r²SCAN+rVV10": {"on_each_member's_sign": {"agree": 5, "disagree": 0}, "on_each_pair's_order": {"agree": 9, "disagree": 0, "too_close_to_tell": 1}, "mean_difference": -0.018, "mean_absolute_difference_as_percent_of_the_mean_size": 5.0, "mean_absolute_difference_in_changes_between_members_as_percent_of_their_mean_size": 7.4}, "ωB97M-V against r²SCAN+rVV10": {"on_each_member's_sign": {"agree": 5, "disagree": 0}, "on_each_pair's_order": {"agree": 9, "disagree": 0, "too_close_to_tell": 1}, "mean_difference": 0.184, "mean_absolute_difference_as_percent_of_the_mean_size": 51.1, "mean_absolute_difference_in_changes_between_members_as_percent_of_their_mean_size": 8.6}, "RPBE against r²SCAN+rVV10": {"on_each_member's_sign": {"agree": 5, "disagree": 0}, "on_each_pair's_order": {"agree": 9, "disagree": 0, "too_close_to_tell": 1}, "mean_difference": -0.002, "mean_absolute_difference_as_percent_of_the_mean_size": 2.8, "mean_absolute_difference_in_changes_between_members_as_percent_of_their_mean_size": 9.9}, "CCSD(T) on a cluster against r²SCAN+rVV10": {"on_each_member's_sign": {"agree": 4, "disagree": 0}, "on_each_pair's_order": {"agree": 6, "disagree": 0}, "mean_difference": 0.143, "mean_absolute_difference_as_percent_of_the_mean_size": 37.5, "mean_absolute_difference_in_changes_between_members_as_percent_of_their_mean_size": 17.3}}}]}